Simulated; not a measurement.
{"formula": "MnAuAl2", "space_group": "P4/mmm", "property": "orbital make-up of the electronic states", "method": {"name": "r²SCAN, with Löwdin's projections of the states", "program": "our DFT code", "known_error": "In our tests on 61 crystals, our DFT code and VASP agreed within 0.05 eV on a centre and 1 point on a share nine times in ten, but another choice of orbitals often changes a share by 10 to 60% of itself, and typically moves a centre by 0.1 eV, or by 0.3 for an early metal's d and 0.7 for a metal's p."}, "notes": ["Our DFT code projects the states on free atoms' orbitals, made orthogonal by Löwdin's method, and our own script averages over energy, so counts and shares are approximate.", "A shell's centre is the mean energy of the middle 80% of its filled states, over all its element's atoms, and its marks are the means around their 10% and 90% points. Its count includes its share of the bonds, so a formally empty shell has one too.", "Energies are from the Fermi level, and states are counted down to −12 eV, or −17 for Al 3p. A shell may have gaps between its marks, so its centre is a mean and needn't be a level. Weight in a distant band can pull a mark far out, and the centre too.", "Densities of states are of both spins, and are converged to about 5%, except beside narrow peaks and in dips. Those at the Fermi level are averaged over about 0.1 eV, so beside a steep edge they take in its tail.", "The rest of the states lies in shells that aren't named, such as most elements' outer s, or in no orbital, as between the atoms. Most metals' empty p shells aren't projected on, so their neighbours' counts and shares take in part of that weight.", "These states are calculated without spin–orbit coupling, which would split Au 5d.", "The remaining notes are on the crystal's structure and ground state.", "r²SCAN can give a metal moments that are too large, or that the real one lacks, and can choose the wrong order."], "structure": {"cell": {"a": 4.01, "c": 3.718}, "sites": [["Mn", "1a", 0, 0, 0], ["Au", "1c", 0.5, 0.5, 0], ["Al", "2e", 0, 0.5, 0.5]], "relaxed_in": "r²SCAN", "starting_structure": "a calculated one from the Alexandria database"}, "values": {"filled_shells": {"Mn 3d": {"electrons_per_atom": 5.8, "centre_eV": -2.79, "lower_mark_eV": -4.8, "upper_mark_eV": -0.9}, "Au 5d": {"electrons_per_atom": 9.5, "centre_eV": -6.16, "lower_mark_eV": -7.3, "upper_mark_eV": -4.0}, "Al 3p": {"electrons_per_atom": 2.5, "centre_eV": -4.39, "lower_mark_eV": -8.6, "upper_mark_eV": -0.9}}, "states_at_the_fermi_level_per_eV_per_atom": 0.34, "mean_states_per_eV_per_atom_in_ranges_from_the_fermi_level": {"−1.5 to 0 eV": 0.43, "−0.3 to 0 eV": 0.36, "0 to 0.3 eV": 0.34, "0 to 1.5 eV": 0.42}, "shares_at_the_fermi_level_percent": {"Mn 3d": 46, "Al 3p": 31, "Au 5d": 6, "the rest": 18}, "states_at_the_fermi_level_per_eV_per_atom_of_its_element": {"Mn 3d": 0.63, "Au 5d": 0.084, "Al 3p": 0.21}}, "ground_state": {"method": "r²SCAN", "program": "our DFT code", "energy_above_hull_meV_per_atom": 68, "magnetic_order": "ferromagnetic"}, "notes_on_the_results": {"notes": ["Within 1.5 eV of the Fermi level the density of states, per eV and atom and averaged over about 0.1 eV, is highest (0.63) at +1.45 eV. Within 1.5 eV of the Fermi level it is lowest (0.32) at +0.75 eV."]}, "run_times": {"this_property": ["Our DFT code, r²SCAN single point with density of states (4 atoms, 810 k-points, 4,608-point k-mesh for the density of states, spin-polarised): 42 s on 4 vCPUs (AMD EPYC)."]}}